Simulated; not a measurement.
{"formula": "K3Na3HgF8", "space_group": "R-3m", "property": "relaxed structure and formation energy", "method": {"name": "r²SCAN", "program": "dft", "known_error": "On oxides and halides in our tests, it missed measured formation enthalpies by 0.07 eV per atom and volumes by 1% on average. Its competing phases and elements may have used any of our builds. Put on one zero, their energies agreed within 0.13 meV per atom in nine of ten, but about one magnetic run in fifty ended in another state."}, "notes": ["A learned potential took the relaxation's first steps, and DFT finished it. No distortion of lower symmetry was looked for, except any that an order of spins or orbitals brings, so the crystal may be unstable against one.", "The values with spin–orbit coupling rest on a further run, with no atom moved. All the others leave it out.", "The hull is built from a list of measured and predicted phases of these elements, in the same method. Most of those were relaxed by a learned potential and then loosely by DFT, which in a few left the potential's cell as it was.", "A label such as F1 counts that element's sites, in the structure's order.", "The formation energy is relative to bcc K, bcc Na, solid Hg and F₂ molecules.", "Our list of phases has no other structure of this formula, so none was compared.", "The gap of a halide in r²SCAN is typically 25 to 35% too narrow, by our tests.", "With spin–orbit coupling a gap in r²SCAN is usually too narrow, so it needn't be nearer the real one than the gap without."], "values": {"formation_energy_eV_per_atom": -2.651, "energy_above_hull_meV_per_atom": 44, "cohesive_energy_eV_per_atom": 3.54, "band_gap_eV": 3.8, "gap_is_direct": true, "least_direct_gap_eV": 3.8, "density_g_per_cm3": 3.63, "volume_Å3_per_atom": 16.41, "magnetic_order": "none", "formation_energy_with_spin_orbit_eV_per_atom": -2.648, "band_gap_with_spin_orbit_eV": 3.69, "least_direct_gap_with_spin_orbit_eV": 3.69, "dimensions_of_bonding": 3, "is_polar": false, "nearest_neighbours_Å": {"Hg–F": 2.3, "Na–F": 2.36, "K–F": 2.62}, "neighbours": {"K": "6 F (2 at 2.62 and 4 at 2.64 Å) [KF₆ octahedron, angles 79 to 101°]", "Na": "6 F (4 at 2.36 and 2 at 2.37 Å) [NaF₆ octahedron, angles 83 to 97°]", "Hg": "6 F at 2.30 Å [HgF₆ octahedron, angles 86 to 94°]", "F1": "3 Na at 2.37 Å and 3 K at 2.62 Å", "F2": "1 Hg at 2.30 Å, 2 Na at 2.36 Å and 2 K at 2.64 Å"}, "shortest_distances_of_other_pairs_Å": {"K–K": 3.45, "Na–Na": 3.45, "Na–Hg": 3.45, "K–Na": 3.59, "K–Hg": 3.59}, "lowest_mixture_of_other_formulas": [{"formula": "K2HgF4", "space_group": "Pbam", "share_of_atoms": 0.467, "formation_energy_eV_per_atom": -2.409, "structure_is_by_analogy": true}, {"formula": "NaF", "space_group": "Fm-3m", "share_of_atoms": 0.4, "formation_energy_eV_per_atom": -2.951, "structure_is_from": "the Materials Project"}, {"formula": "KF", "space_group": "Fm-3m", "share_of_atoms": 0.133, "formation_energy_eV_per_atom": -2.929, "structure_is_from": "the Materials Project"}], "energy_above_that_mixture_meV_per_atom": 44}, "structure": {"cell": {"a": 6.892, "c": 17.953}, "sites": [["K", "9d", 0.5, 0, 0.5], ["Na", "9e", 0.5, 0, 0], ["Hg", "3a", 0, 0, 0], ["F", "6c", 0, 0, 0.2613], ["F", "18h", 0.1628, 0.8372, 0.0688]], "relaxed_in": "r²SCAN", "before_relaxation": {"source": "a calculated one from the Alexandria database", "space_group": "R-3m", "cell": {"a": 7.047, "c": 18.219}, "sites": [["K", "9d", 0.5, 0, 0.5], ["Na", "9e", 0.5, 0, 0], ["Hg", "3a", 0, 0, 0], ["F", "6c", 0, 0, 0.2603], ["F", "18h", 0.162, 0.838, 0.0692]]}}, "notes_on_the_results": {"notes": ["Through its 6 F, Na shares edges with 4 Na and 2 Hg. Through its 6 F, Hg shares edges with 6 Na. That count leaves out K.", "No moments survive from a start with parallel spins.", "The band gap is direct, at Γ. The valence bands are as high at the zone-boundary point k = (0, 0.5, 1), to within 0.01 eV. Here k is in the reciprocal axes of the conventional cell."]}, "run_times": {"relaxation_and_ground_state": ["The learned potential PET-MAD, first guess at the structure, which DFT may not use (15 atoms): 18 s on 4 vCPUs (AMD EPYC).", "r²SCAN single point, 3 runs (15 atoms): from 6 s (3×3×3 k-mesh) to 17 s (196 k-points) on 4 vCPUs (Intel Xeon), summing to 35 s.", "r²SCAN relaxation (15 atoms, 50 k-points, 5 steps): 17 s on 4 vCPUs (Intel Xeon).", "r²SCAN single point with band energies, 2 runs (15 atoms, 50 k-points): 8 s (bands at 8 k-points) and 20 s (bands at 33 k-points) on 4 vCPUs (Intel Xeon).", "r²SCAN+SOC single point with band energies, 2 runs (15 atoms, 3×3×3 k-mesh): 9 s (bands at 8 k-points) and 10 s (with a search for the band edges over many further k-points) on 16 vCPUs (Intel Xeon).", "Together these used 12 vCPU-minutes."]}}